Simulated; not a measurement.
{"formula": "Pd4Pt2Au", "space_group": "C2/m", "property": "relaxed structure and formation energy", "method": {"name": "r²SCAN", "program": "our DFT code", "known_error": "On alloys and other crystals with few anions or none in our tests, it missed measured formation enthalpies by 0.05 eV per atom and volumes by 1.5% on average. Its competing phases and elements may have used any of our builds. Put on one zero, their energies agreed within 0.13 meV per atom in nine of ten, but about one magnetic run in fifty ended in another state."}, "notes": ["A learned potential took the relaxation's first steps, and DFT finished it. No distortion of lower symmetry was looked for, except any that an order of spins or orbitals brings, so the crystal may be unstable against one.", "The values with spin–orbit coupling rest on a further run, with no atom moved and the spins started along c. All the others leave it out. In our tests on six compounds, our DFT code and VASP differed by 0.01 eV per atom on average in the coupling's effect on the formation energy.", "The hull is built from a list of measured and predicted phases of these elements, in the same method. Most of those were relaxed by a learned potential and then loosely by DFT, which in a few left the potential's cell as it was.", "In our tests the cohesive energies of 22 transition metals missed by 0.4 eV per atom on average, and a compound carries its elements' errors in proportion.", "The states at the Fermi level are averaged over about 0.1 eV.", "A label such as Pd1 counts that element's sites, in the structure's order.", "The formation energy is relative to fcc Pd (ferromagnetic in r²SCAN, unlike the real metal; the moments lower that metal by about 10 meV per Pd atom), fcc Pt and fcc Au.", "Our list of phases has no other structure of this formula, so none was compared."], "caution": "Some of these results are doubtful; see the notes after them.", "values": {"formation_energy_eV_per_atom": -0.033, "energy_above_hull_meV_per_atom": 25, "cohesive_energy_eV_per_atom": 4.49, "band_gap_eV": 0.0, "states_at_fermi_level_per_eV_per_atom": 1.45, "unenhanced_sommerfeld_coefficient_mJ_per_K2_per_mol_of_atoms": 3.42, "density_g_per_cm3": 15.64, "volume_Å3_per_atom": 15.36, "magnetic_order": "ferromagnetic", "kind_of_order_is_decided_in_this_method": false, "net_moment_μB_per_formula_unit": 1.25, "formation_energy_with_spin_orbit_eV_per_atom": -0.044, "band_gap_with_spin_orbit_eV": 0.0, "dimensions_of_bonding": 3, "is_polar": false, "nearest_neighbours_Å": {"Pd–Pd": 2.76, "Pd–Pt": 2.76, "Pt–Pt": 2.76, "Pd–Au": 2.78}, "neighbours": {"Pd1": "3 Pt (1 at 2.76 and 2 at 2.80 Å), 6 Pd at 2.78 to 2.84 Å and 3 Au (1 at 2.78 and 2 at 2.79 Å) [cuboctahedron]", "Pd2": "5 Pd at 2.76 to 2.84 Å, 5 Pt (2 at 2.77 and 3 at 2.78 Å) and 2 Au at 2.81 Å [cuboctahedron]", "Pt": "3 Pt (2 at 2.76 and 1 at 2.79 Å), 8 Pd at 2.76 to 2.80 Å and 1 Au at 2.82 Å [cuboctahedron]", "Au": "10 Pd (2 at 2.78, 4 at 2.79 and 4 at 2.81 Å) and 2 Pt at 2.82 Å [cuboctahedron]"}, "shortest_distances_of_other_pairs_Å": {"Au–Au": 3.94}, "lowest_mixture_of_other_formulas": [{"formula": "Pd5Pt3", "space_group": "R-3m", "share_of_atoms": 0.571, "formation_energy_eV_per_atom": -0.035, "structure_is_from": "Alexandria"}, {"formula": "PdAu", "space_group": "I4_1/amd", "share_of_atoms": 0.286, "formation_energy_eV_per_atom": -0.111, "structure_is_from": "our own calculations"}, {"formula": "PdPt", "space_group": "R-3m", "share_of_atoms": 0.143, "formation_energy_eV_per_atom": -0.04, "structure_is_from": "the Materials Project"}], "energy_above_that_mixture_meV_per_atom": 25}, "structure": {"cell": {"a": 8.776, "b": 3.939, "c": 6.289, "beta": 98.44}, "sites": [["Pd", "4i", 0.2848, 0, 0.8545], ["Pd", "4i", 0.4289, 0, 0.2893], ["Pt", "4i", 0.1441, 0, 0.4317], ["Au", "2a", 0, 0, 0]], "relaxed_in": "r²SCAN", "before_relaxation": {"source": "a calculated one from the Alexandria database", "space_group": "C2/m", "cell": {"a": 8.896, "b": 3.954, "c": 6.343, "beta": 98.19}, "sites": [["Pd", "4i", 0.2844, 0, 0.8542], ["Pd", "4i", 0.4293, 0, 0.2898], ["Pt", "4i", 0.1444, 0, 0.4314], ["Au", "2a", 0, 0, 0]]}}, "notes_on_the_results": {"notes": ["The magnetic order is undecided, since the lowest states are too close to rank with confidence. DFT often gives a metal weak moments that the real one lacks, so this one's may not be real.", "Its states at the Fermi level have no value with spin–orbit coupling, since the ground state and the further runs with it and without it don't all have the same net moment, which may or may not be the coupling's doing.", "The moments vanish in a run with spin–orbit coupling, so the magnetic order that is given may exist only without it."]}, "run_times": {"relaxation_and_ground_state": ["The learned potential PET-MAD, first guess at the structure, which DFT may not use (7 atoms): 14 s on 4 vCPUs (Intel Xeon).", "Our DFT code, r²SCAN single point, 9 runs (7 atoms): from 12 s (100 k-points, spin-polarised) to 37 s (400 k-points, spin-polarised, light settings) on 4 vCPUs (AMD EPYC), summing to 4.0 min.", "Our DFT code, r²SCAN single point, 25 runs (spin-polarised): from 9 s (7 atoms, 480 k-points, light settings) to 84 s (14 atoms, 240 k-points, light settings) on 16 vCPUs (AMD EPYC), summing to 11 min.", "Our DFT code, r²SCAN relaxation, 4 runs (7 atoms): from 17 s (810 k-points, 5 steps) to 38 s (810 k-points, spin-polarised, 5 steps) on 16 vCPUs (AMD EPYC), summing to 1.8 min.", "Our DFT code, r²SCAN single point with band energies (7 atoms, 810 k-points, bands at 516 k-points, spin-polarised): 31 s on 16 vCPUs (AMD EPYC).", "Our DFT code, r²SCAN single point with density of states (7 atoms, 240 k-points, 1,920-point k-mesh for the density of states, spin-polarised): 16 s on 16 vCPUs (AMD EPYC).", "Our DFT code, r²SCAN+SOC single point with density of states, 2 runs (7 atoms, 240 k-points, 1,920-point k-mesh for the density of states): 70 to 76 s each on 16 vCPUs (AMD EPYC).", "Our DFT code, r²SCAN+SOC single point with density of states (7 atoms, 240 k-points, 1,920-point k-mesh for the density of states): 3.5 min on 32 vCPUs (AMD EPYC).", "Together these used 6.4 vCPU-hours."]}}